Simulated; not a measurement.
{"formula": "Ag9Au2Sn", "space_group": "P4/mmm", "property": "orbital make-up of the electronic states", "method": {"name": "r²SCAN, with Löwdin's projections of the states", "program": "our DFT code", "known_error": "In our tests on 61 crystals, our DFT code and VASP agreed within 0.05 eV on a centre and 1 point on a share nine times in ten, but another choice of orbitals often changes a share by 10 to 60% of itself, and typically moves a centre by 0.1 eV, or by 0.3 for an early metal's d and 0.7 for a metal's p."}, "notes": ["Our DFT code projects the states on free atoms' orbitals, made orthogonal by Löwdin's method, and our own script averages over energy, so counts and shares are approximate.", "A shell's centre is the mean energy of the middle 80% of its filled states, over all its element's atoms, and its marks are the means around their 10% and 90% points. Its count includes its share of the bonds, so a formally empty shell has one too.", "Energies are from the Fermi level, and states are counted down to −12 eV, or −17 for Sn 5s and Sn 5p. A shell may have gaps between its marks, so its centre is a mean and needn't be a level. Weight in a distant band can pull a mark far out, and the centre too.", "Densities of states are of both spins, and are converged to about 5%, except beside narrow peaks and in dips. Those at the Fermi level are averaged over about 0.1 eV, so beside a steep edge they take in its tail.", "These states are calculated without spin–orbit coupling, which would split Au 5d and Sn 5p."], "caution": "Some of these results are doubtful; see the notes after them.", "values": {"filled_shells": {"Ag 4d": {"electrons_per_atom": 9.9, "centre_eV": -4.85, "lower_mark_eV": -6.2, "upper_mark_eV": -3.4}, "Au 5d": {"electrons_per_atom": 9.8, "centre_eV": -4.32, "lower_mark_eV": -6.2, "upper_mark_eV": -2.9}, "Sn 5s": {"electrons_per_atom": 1.7, "centre_eV": -7.48, "lower_mark_eV": -9.7, "upper_mark_eV": -1.6}, "Sn 5p": {"electrons_per_atom": 3.1, "centre_eV": -3.46, "lower_mark_eV": -6.5, "upper_mark_eV": -0.5}}, "states_at_the_fermi_level_per_eV_per_atom": 0.28, "mean_states_per_eV_per_atom_in_ranges_from_the_fermi_level": {"−1.5 to 0 eV": 0.26, "−0.3 to 0 eV": 0.28, "0 to 0.3 eV": 0.3, "0 to 1.5 eV": 0.27}, "shares_at_the_fermi_level_percent": {"Sn 5p": 20, "Ag 4d": 12, "Au 5d": 4, "Sn 5s": 3, "the rest": 61}, "states_at_the_fermi_level_per_eV_per_atom_of_its_element": {"Ag 4d": 0.045, "Au 5d": 0.065, "Sn 5s": 0.089, "Sn 5p": 0.67}}, "structure": {"cell": {"a": 4.17, "c": 12.297}, "sites": [["Ag", "1a", 0, 0, 0], ["Ag", "2e", 0, 0.5, 0.5], ["Ag", "2g", 0, 0, 0.3367], ["Ag", "4i", 0, 0.5, 0.1731], ["Au", "2h", 0.5, 0.5, 0.3376], ["Sn", "1c", 0.5, 0.5, 0]], "relaxed_in": "r²SCAN", "starting_structure": "a calculated one from the Alexandria database"}, "ground_state": {"method": "r²SCAN", "program": "our DFT code", "energy_above_hull_meV_per_atom": 24, "magnetic_order": "none"}, "notes_on_the_results": {"notes": ["Within 1.5 eV of the Fermi level the density of states, per eV and atom and averaged over about 0.1 eV, is highest (0.31) at +0.10 eV. Within 1.5 eV of the Fermi level it is lowest (0.23) at −1.30 eV.", "The rest of the states lies in shells that aren't named, such as most elements' outer s, or in no orbital, as between the atoms. At the Fermi level it is so large that the named shells are a poor description. Most metals' empty p shells aren't projected on, so their neighbours' counts and shares take in part of that weight."]}, "run_times": {"this_property": ["Our DFT code, r²SCAN single point with density of states (12 atoms, 243 k-points, 1,536-point k-mesh for the density of states): 20 s on 16 vCPUs (AMD EPYC)."]}}